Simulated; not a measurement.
{"property": "how strain changes a hop's barrier", "host": "4H-SiC", "formula": "SiC", "defect": "an interstitial Sb", "symbol": "Sb_i", "method": "Plane-wave PAW DFT, in a supercell of 160 sites with one k-point away from Γ, Gaussian smearing of 0.01 eV and no symmetry, at 0 K and without vibrations, dispersion or spin–orbit coupling. The starts are the lowest form and the highest saddle of the lowest path for long-range travel that a search with elastic bands had found in r²SCAN, without strain and with an older build. r²SCAN relaxed the atoms to 0.005 eV/Å without strain, and to 0.01 at each strain of the series. The saddle, to twice those forces, came from a minimum-mode search that tested its curvature and order once but not its ends, and was mostly followed by relaxations across that mode and our own Newton steps along it. HSE06 and PBEsol each moved the atoms again, without strain. Each method has its own lattice and elastic constants, and its cutoff's middle is 450 eV in r²SCAN, 390 eV in HSE06 and 390 eV in PBEsol. Each relaxed cell was searched for lower electronic states. A strained one starts from the unstrained structure and magnetic order, so another form may come lower under strain. Dipoles come from the stress less the perfect supercell's, averaged over the defect's own symmetry. Charged formation energies have Kumagai and Oba's correction, with r²SCAN's static permittivity and its slope in the strain. Their dipoles take the band edge's own slope, in place of the program's estimated offset. A barrier is a plain difference of energies.", "known_error": "This kind missed its check against measurements. The main methods missed five measured migration volumes, all small, by 93% of their mean size on average. Only one was in a host with a gap, germanium, where r²SCAN has the right sign but over twice the size. No saddle's anisotropy was checked. A migration volume can depend on the supercell's size, mostly in oxides and Ge. In r²SCAN a larger supercell changed 13 of 77 migration volumes by over 10% and 0.5 Å³, with a median of 19% among those. Ten of them were among the 32 in oxides, and two among the five in Ge.", "definitions": "Strain and stress are positive in tension. The conventional cell's a lies along x and its b in the plane of x and y, and tensors are listed as xx, yy, zz, yz, xz and xy. The elastic dipole is minus the formation energy's slope in the strain, with the atoms' chemical potentials fixed. The relaxation volume is that energy's slope in the pressure, where 1 Å³ is 6.24 meV/GPa. It's the crystal's change of volume at a fixed number of sites. An atom's listed neighbours are only its nearest, and may leave out bonds that are over about a tenth longer. A charged defect's values depend on where its electrons go, and have the Fermi level tied to the valence band's top unless they name the conduction band. Where a strain splits either edge, dipoles and slopes take its mean. The barrier is the saddle's energy over the lowest form's, which needn't lie beside it, and leaves out the defect's formation. The migration dipole is the saddle's less the mean over the lowest form's orientations, and a positive migration volume means that pressure raises the barrier. Under biaxial strain the crystal is a film on the named plane with a free face, and under uniaxial stress a bar along the named direction with free sides, both by linear elasticity. Slopes are for the printed orientation under each equivalent plane or direction. The series takes at each sign the one that lowers the energy most, as if the defect could turn, and does so for the form and the saddle separately, so it gives the easiest copy of this hop, which needn't be enough for long-range travel. The barrier's slopes hold only while a strain splits the lowest form's orientations by less than kT.", "notes": ["In its lowest form the added Sb has taken a site of Si, and the atom between the sites is the Si that it ousted.", "Another path's top lay within 0.15 eV of this saddle, and could come lower under strain.", "This charge needn't be the stable one at a given Fermi level.", "Without strain, one such path runs only within one plane, or any equivalent one, and the search found none as low that spreads further."], "host_crystal": {"space_group": "P6_3mc", "a_b_c_Å": {"r²SCAN": [3.078, 3.078, 10.077], "HSE06": [3.073, 3.073, 10.056], "PBEsol": [3.078, 3.078, 10.075]}, "volume_per_atom_Å3": {"r²SCAN": 10.33, "HSE06": 10.28, "PBEsol": 10.33}, "bulk_modulus_GPa": {"r²SCAN": 227, "HSE06": 233, "PBEsol": 222}, "elastic_constants_in_r²SCAN_GPa": {"C11": 524, "C12": 108, "C13": 51, "C33": 573, "C44": 172, "C66": 208}, "band_gap_eV": {"r²SCAN": 2.61, "HSE06": 3.15, "PBEsol": 2.12}, "gap_under_pressure_meV_per_GPa": {"r²SCAN": 2.2, "HSE06": 2.4, "PBEsol": 1.1}}, "lowest_form": {"charge": 3, "net_spin_μB": 0, "structure_in_r²SCAN": {"point_group_within_0.1_Å": "m", "in_words": "One Sb has 4 C at 2.04 to 2.08 Å, and lies on a site of Si, which in the perfect crystal has 4 neighbours at a mean 1.89 Å. One Si lies between the sites, with 3 C at 1.85 to 1.86 Å and 6 Si at 2.30 to 2.37 Å.", "nearest_atoms_Å": ["Sb -1.56 -0.90 -0.68", "Si 1.56 0.90 0.67", "C 3.07 1.78 1.28", "C 0.03 1.77 1.26", "C 1.54 -0.86 1.27", "C 0.10 0.06 -1.40", "C -1.54 -2.83 -1.34", "C -3.23 0.09 -1.34", "C -1.58 -0.91 1.40", "Si 3.10 1.79 -0.78", "Si 1.60 -0.90 -0.78", "Si 0.02 1.84 -0.78", "Si 3.24 -0.07 2.01", "Si 1.55 2.85 2.00", "Si -0.11 -0.06 2.05"]}, "Bader_charges_and_volumes_in_r²SCAN": "Sb +1.81 e and 13.8 Å³; Si +1.71 e and 6.4 Å³; the perfect host's C -2.89 e and 16.4 Å³; the perfect host's Si +2.89 e and 4.2 Å³", "elastic_dipole_eV": {"r²SCAN": [30.9, 31.2, 28.6, 0.3, 0.6, -0.3], "HSE06": [30.5, 30.8, 27.8, 0.4, 0.6, -0.2], "PBEsol": [31.0, 31.5, 25.6, 0.3, 0.5, -0.4]}, "relaxation_volume_Å3": {"r²SCAN": 21.4, "HSE06": 20.5, "PBEsol": 21.2}, "relaxation_volume_with_the_Fermi_level_at_the_conduction_band_Å3": {"r²SCAN": 22.4, "HSE06": 21.6, "PBEsol": 21.7}}, "saddle": {"charge": 3, "net_spin_μB": 0, "structure_in_r²SCAN": {"point_group_within_0.1_Å": "m", "in_words": "One Sb lies between the sites, with 1 C at 1.89 Å, 2 C at 2.32 to 2.35 Å and 4 Si at 2.47 to 2.66 Å. One Si lies between the sites, with 1 C at 1.78 Å, 2 C at 2.06 to 2.09 Å, 2 Si at 2.43 to 2.44 Å and 1 Sb at 2.47 Å. A site of Si, which in the perfect crystal has 4 neighbours at a mean 1.89 Å, is empty, with 3 C at 2.00 to 2.07 Å and 1 C at 2.31 Å from its middle. The host's other largest moves are Si by 0.83 Å and C by 0.59 Å.", "nearest_atoms_Å": ["Si -0.81 0.45 0.82", "Sb 0.66 -0.37 -0.98", "C 0.13 -0.07 2.23", "C 2.14 -1.22 -0.17", "C 0.10 1.82 -0.47", "C -1.55 -0.99 -0.46", "Si -1.45 2.69 0.12", "Si -3.09 -0.08 0.12", "Si 1.74 -1.00 -3.18", "Si 0.10 1.78 -2.44", "Si -1.49 -0.96 -2.43"]}, "Bader_charges_and_volumes_in_r²SCAN": "Sb +1.14 e and 14.9 Å³; Si +2.20 e and 6.1 Å³", "elastic_dipole_eV": {"r²SCAN": [40.4, 32.5, 26.4, -1.8, 3.2, -6.9], "HSE06": [40.0, 31.6, 25.1, -1.9, 3.4, -7.3], "PBEsol": [39.8, 32.0, 23.6, -1.8, 3.1, -6.8]}, "relaxation_volume_Å3": {"r²SCAN": 23.3, "HSE06": 22.2, "PBEsol": 22.9}, "relaxation_volume_with_the_Fermi_level_at_the_conduction_band_Å3": {"r²SCAN": 24.4, "HSE06": 23.3, "PBEsol": 23.5}}, "hop": {"largest_moves_between_its_ends": "Si by (-1.4, 0.8, 1.1) Å, Sb by (-0.7, 0.4, 1.7) Å and Si by (-0.2, 0.1, 1.2) Å", "barrier_eV": {"r²SCAN": 3.93, "HSE06": 4.06, "PBEsol": 3.43}, "migration_dipole_eV": {"r²SCAN": [9.4, 1.5, -2.1, -1.8, 3.2, -6.9], "HSE06": [9.4, 1.1, -2.6, -1.9, 3.4, -7.3], "PBEsol": [8.7, 0.8, -2.0, -1.8, 3.1, -6.8]}, "migration_volume_Å3": {"r²SCAN": 2.1, "HSE06": 1.8, "PBEsol": 1.8}, "slopes_of_the_barrier": {"meV_per_%_of_biaxial_strain": {"(0 0 1)": {"r²SCAN": -113, "HSE06": -110, "PBEsol": -99}}, "meV_per_%_of_strain_under_uniaxial_stress": {"[1 0 0], [0 1 0]": {"r²SCAN": -93, "HSE06": -94, "PBEsol": -87}, "[1 1 0]": {"r²SCAN": 50, "HSE06": 58, "PBEsol": 57}}}, "classical_rates_with_an_assumed_prefactor_of_1e13_per_s": {"at_400_°C": {"log10_of_hops_per_s": {"r²SCAN": -16.4, "HSE06": -17.4, "PBEsol": -12.7}, "factor_at_1_GPa_of_pressure": {"r²SCAN": 0.8, "HSE06": 0.83, "PBEsol": 0.82}, "range_of_the_methods_in_decades": 4.7}, "at_1000_°C": {"log10_of_hops_per_s": {"r²SCAN": -2.6, "HSE06": -3.1, "PBEsol": -0.6}, "factor_at_1_GPa_of_pressure": {"r²SCAN": 0.89, "HSE06": 0.9, "PBEsol": 0.9}, "range_of_the_methods_in_decades": 2.5}}}, "agreement_of_the_methods": "Each of the defect's volumes and slopes has 3 methods. Of the 8 that aren't close to zero, they agree on every sign, and their range is a median 6% of the largest size.", "series_in_r²SCAN": {"hydrostatic_pressure": {"volume_change_%": [-1.5, 0.0, 1.5], "pressure_GPa": [3.51, 0.0, -3.3], "lowest_form": {"mean_distance_from_Sb_to_its_4_nearest_C_Å": [2.045, 2.054, 2.063]}, "saddle": {"mean_distance_from_Sb_to_its_1_nearest_C_Å": [1.877, 1.885, 1.892]}, "barrier_eV": [3.972, 3.93, 3.884]}, "biaxial_strain_on_(0 0 1)": {"strain_%": [-2.0, -1.0, 0.0, 1.0, 2.0], "stress_GPa": [-13.58, -6.51, 0.0, 5.98, 11.45], "volume_change_per_unit_strain": 1.82, "lowest_form": {"mean_distance_from_Sb_to_its_4_nearest_C_Å": [2.032, 2.043, 2.054, 2.065, 2.077]}, "saddle": {"mean_distance_from_Sb_to_its_1_nearest_C_Å": [1.869, 1.876, 1.885, 1.894, 1.903]}, "barrier_eV": [4.093, 4.03, 3.93, 3.806, 3.666]}, "uniaxial_stress_along_[1 0 0]_unless_another_is_named": {"strain_%": [-1.0, 0.0, 1.0], "stress_GPa": [-5.12, 0.0, 4.86], "volume_change_per_unit_strain": 0.73, "lowest_form": {"direction": ["[1 0 0]", null, "[0 1 0]"], "mean_distance_from_Sb_to_its_4_nearest_C_Å": [2.05, 2.054, 2.059]}, "saddle": {"direction": ["[1 1 0]", null, "[1 0 0]"], "mean_distance_from_Sb_to_its_1_nearest_C_Å": [1.882, 1.885, 1.889]}, "barrier_eV": [3.88, 3.93, 3.832]}}, "run_times": ["r²SCAN relaxation and search for lower states of the perfect supercell, in the DFT code (160 atoms): 68 s on 8 vCPUs (AMD EPYC).", "r²SCAN relaxation and search for lower states, in the DFT code (161 atoms): 122 s on 8 vCPUs (Intel Xeon).", "r²SCAN relaxations and searches for lower states under strain of the perfect supercell, in the DFT code, 5 runs (160 atoms): 83 to 167 s each on 8 vCPUs (AMD EPYC).", "r²SCAN relaxations and searches for lower states under strain, in the DFT code (161 atoms): 707 s on 8 vCPUs (Intel Xeon).", "r²SCAN saddle search and search for lower states, in the DFT code (161 atoms): 744 s on 8 vCPUs (Intel Xeon).", "r²SCAN saddle searches and searches for lower states under strain, in the DFT code (161 atoms): 885 s on 8 vCPUs (AMD EPYC).", "HSE06 relaxation and search for lower states of the perfect supercell, in the DFT code (160 atoms): 23 s on one H100.", "HSE06 relaxation and search for lower states, in the DFT code (161 atoms): 20 s on one H200.", "HSE06 saddle search and search for lower states, in the DFT code (161 atoms): 28 s on one H200.", "PBEsol relaxation and search for lower states of the perfect supercell, in the DFT code (160 atoms): 33 s on 8 vCPUs (AMD EPYC).", "PBEsol relaxation and search for lower states, in the DFT code (161 atoms): 92 s on 8 vCPUs (Intel Xeon).", "PBEsol saddle search and search for lower states, in the DFT code (161 atoms): 60 s on 8 vCPUs (AMD EPYC)."]}